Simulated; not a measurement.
{"molecule": "SnH(NH2)3", "what": "The cross section and rate for the ionisation of triamidohydridotin by electrons, with its polarisability, in the gas", "formula": "H7N3Sn", "ligands": {"NH2": "amido"}, "about": "Each species is calculated as one molecule in vacuum, in its lowest form found. Molecules are chosen to fill series, and some have never been made.", "series": ["The ions of MH(NH2)3, in the gas", "The ions of Sn(NH2)3X, in the gas", "The ions of SnHX3, in the gas", "The ions of SnH₄₋ₙ(NH2)ₙ, in the gas", "The ions of SnH(NH2)ₙ, in the gas"], "method": {"structure": "The lowest form found of the neutral, a singlet, from starts that the learned potential OrbMol-v2 proposed. It was relaxed in ωB97X-D3(BJ), in PySCF.", "cross_section": "The binary-encounter-Bethe (BEB) model of Kim and Rudd (Phys. Rev. A 50, 3954), a formula with no fitted constant, on the binding and kinetic energies of Hartree–Fock orbitals from PySCF 2.15.1. Those are in def2-TZVP. The level with the largest share (98%) of the orbital that ωB97X-D3(BJ)'s ion lacks is moved to ωB97M-V's vertical ionisation energy, as is any that lies above that, and the others keep Hartree–Fock's energies, which are often too deep. The rates depend strongly on those levels, so they're rougher than the peak. It's the total over all the ions that a collision gives, but leaves out excitation followed by autoionisation. Orbitals of like energies are listed together. Atoms beyond Ne have that basis uncontracted, and SBKJC core potentials, after Huo and Kim (Chem. Phys. Lett. 319, 576). Ionisation from those cores is left out.", "on_G₀W₀'s_levels": "The same sum, on ωB97X-D3(BJ)'s orbitals in that basis, with their binding energies from PySCF's G₀W₀ (density-fitted, by analytic continuation), and with no level moved. Each estimates a band of the photoelectron spectrum, without spin–orbit coupling, though beyond about 20 eV a real band often breaks up into satellites. Levels that DFT puts deeper than 40 eV only keep DFT's energies, and are marked so. A level's make-up is Löwdin's, in the free atoms' orbitals.", "dipole_and_polarisability": "ωB97M-V without its VV10 term, in PySCF, with all electrons in x2c-TZVPPall and diffuse functions. The polarisability is the electronic part alone, from the dipole in small static fields."}, "checks_against_measurements": ["On 13 measured peak cross sections of main-group molecules (etchants, CO2 and halides of Si, Ga, Ge and Sn), BEB on Hartree–Fock's levels is off by a mean of 1.54 Å² (20.6%), and it misses the limits that were set beforehand (20% in values, 50% in their differences, and 85% of those with the right sign). Its mean signed error is -9.8%, and its largest is 3.71 Å². Its differences between related molecules are 38% off, and 10 of the 11 that are clearly not zero have the right sign. On those 13, BEB on G₀W₀'s levels is off by 22.7%, and misses the limits too. On 7 more (alcohols, oxides of nitrogen and C2H2), which are too few to judge, the two are off by 12.5% and 20.6%, or 16.1% and 19.5% with a rough value for SiMe4.", "The rates, and the cross sections away from the peak, aren't checked.", "On 240 measured photoelectron bands up to 20 eV, of 50 small closed-shell molecules with no metal (matched in order), G₀W₀ is off by a mean of 0.24 eV (1.6%) and at most 1.0 eV, which passes the limit of 3% that was set beforehand. On 58 measured first bands of closed shells, many with heavy atoms, G₀W₀ is off by a mean of 0.15 eV (1.3%) and at most 0.5 eV, which passes the limit of 3% that was set beforehand. Radicals' aren't checked.", "On 16 measured polarisabilities (of hydrides, halides, three metallocenes and OsO4), ωB97M-V is off by a mean of 0.31 Å³ (3.6%), which passes the limit of 6% that was set beforehand, as do its trends. It had no case like this one, so this counts as unchecked."], "vertical_ionisation_energy_eV": {"ωB97M-V": 9.17, "PBE0-D3(BJ)": 8.78, "r²SCAN-D4": 8.5, "B2GP-PLYP-D3(BJ)": 9.04, "CCSD(T)": 9.15}, "Hartree–Fock_orbitals_[binding_eV,kinetic_eV,electrons]": [[10.3, 41.6, 2, "moved to the ionisation energy"], [10.6, 37.3, 2], [11.6, 38.0, 2], [12.7, 27.1, 2], [13.7, 33.2, 2], [14.3, 36.5, 2], [17.2, 34.4, 6], [18.1, 22.2, 2], [29.8, 49.2, 4], [30.4, 46.1, 2], [422.5, 601.9, 6]], "BEB_cross_section_Å²": {"10 eV": 0.114, "12 eV": 0.576, "15 eV": 1.83, "20 eV": 4.31, "30 eV": 7.98, "50 eV": 11.0, "70 eV": 11.7, "100 eV": 11.3, "200 eV": 8.97, "500 eV": 5.25, "1000 eV": 3.17}, "its_peak": {"eV": 74, "Å²": 11.7}, "BEB_rate_coefficient_for_Maxwellian_electrons_m³_per_s": {"kT = 2 eV": {"value": 3.2e-16, "with_the_methods'_highest_and_lowest_ionisation_energies": [3.2e-16, 4.2e-16]}, "kT = 3 eV": {"value": 2.5e-15, "with_the_methods'_highest_and_lowest_ionisation_energies": [2.5e-15, 2.9e-15]}, "kT = 5 eV": {"value": 1.6e-14, "with_the_methods'_highest_and_lowest_ionisation_energies": [1.6e-14, 1.7e-14]}, "kT = 10 eV": {"value": 8.1e-14, "with_the_methods'_highest_and_lowest_ionisation_energies": [8.1e-14, 8.5e-14]}}, "on_G₀W₀'s_levels": {"G₀W₀_levels_[binding_eV,kinetic_eV,electrons,make-up]": [[9.3, 42.9, 2, "98% N 2p"], [9.7, 39.1, 2, "88% N 2p"], [10.5, 39.0, 2, "84% N 2p"], [12.0, 28.7, 2, "48% N 2p, 28% H 1s"], [12.9, 32.7, 2, "55% N 2p, 23% H 1s"], [13.3, 37.3, 2, "73% N 2p"], [16.2, 35.0, 6, "64% N 2p, 32% H 1s"], [16.9, 21.7, 2, "46% N 2p, 34% Sn 5s"], [26.1, 48.8, 6, "61% N 2s, 28% H 1s"], [391.3, 601.5, 6, "100% N 1s", "DFT's"]], "BEB_cross_section_Å²": {"10 eV": 0.117, "12 eV": 0.8, "15 eV": 2.35, "20 eV": 5.21, "30 eV": 9.18, "50 eV": 12.3, "70 eV": 12.9, "100 eV": 12.5, "200 eV": 9.79, "500 eV": 5.69, "1000 eV": 3.43}, "its_peak": {"eV": 71, "Å²": 12.9}, "BEB_rate_coefficient_for_Maxwellian_electrons_m³_per_s": {"kT = 2 eV": 4.2e-16, "kT = 3 eV": 3.1e-15, "kT = 5 eV": 1.9e-14, "kT = 10 eV": 9.4e-14}, "agreement": "Its first level, at 9.33 eV, is 2% above ωB97M-V's vertical ionisation energy. Its peak is 11% above that on Hartree–Fock's levels, and its rate at kT = 3 eV is 26% above theirs."}, "in_ωB97M-V": {"dipole_moment_D": 1.02, "mean_polarisability_Å³": 10.1}, "atoms_in_ωB97X-D3(BJ)_Å": "Sn 0.000 0.000 0.000; H -0.569 -0.352 -1.568; N -0.505 -1.558 1.180; H -0.159 -1.503 2.128; H -0.305 -2.479 0.814; N -0.755 1.549 1.032; H -0.583 2.459 0.629; H -1.735 1.472 1.266; N 1.937 0.538 -0.177; H 2.415 0.703 0.699; H 2.515 -0.057 -0.755", "run_times": ["ωB97X-D3(BJ) relaxations of a neutral species, with its vibrations, and its single points in four functionals and with spin–orbit coupling, and its ions at that structure, its Hartree–Fock orbitals and its dipole in small fields, in PySCF (11 atoms): 1,166 s on 4 vCPUs (AMD EPYC).", "ωB97X-D3(BJ) single points of a neutral and its cation, with the neutral's Hartree–Fock orbitals and G0W0 levels, in PySCF (11 atoms): 48 s on 4 vCPUs (Intel Xeon)."]}